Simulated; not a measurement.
{"formula": "Cu2CdGeTeS3", "space_group": "Cm", "property": "point defect", "of": {"defect": "Mg on Cu's site"}, "method": {"name": "r²SCAN supercell at one k-point, searched from several starting structures in PBEsol, corrected for its size, and set against HSE06's band edges", "program": "VASP 6.6.1, with our DFT code for the band edges and the permittivity, and pydefect 0.10.1 for the correction"}, "notes": ["Only the nearest neighbours are listed, so longer bonds may be left out.", "The remaining notes are on the crystal's structure and ground state.", "r²SCAN puts Cu's and Ag's filled d levels too high, so such a compound's gap is typically 0.6 to 1.1 eV too narrow, and can close."], "caution": "Some of these results are doubtful; see the notes after them.", "values": {"host_band_gap_eV": 1.2, "stable_charges": [1, 0], "transition_levels": [{"charges": "+1/0", "above_valence_band_eV": 1.19, "below_conduction_band_eV": 0.01, "kind": "shallow donor"}], "formation_energy_with_fermi_level_at_valence_band_top_eV": {"+1": 0.14, "0": 1.33}, "formation_energy_with_fermi_level_in_mid_gap_eV": 0.74, "growth_for_these_energies": {"favours_the_defect": "most", "chemical_potentials_from_elements_at_0_K_eV": {"Mg": -2.81, "Cu": -0.3}, "in_equilibrium_with": ["the phases into which the crystal would decompose, in its place", "elemental Ge", "solid CdTe from the Materials Project", "solid GeTe from Alexandria", "solid Cu₂CdGeS₄ from the Materials Project", "solid Mg₂GeS₄ from the Materials Project"]}}, "structure": {"cell": {"a": 8.033, "b": 7.992, "c": 6.672, "beta": 125.58}, "sites": [["Cu", "4b", 0, 0.2234, 0], ["Cd", "2a", 0.4881, 0, 0.4547], ["Ge", "2a", 0.9656, 0, 0.4669], ["Te", "2a", 0.3575, 0, 0.7596], ["S", "2a", 0.8784, 0, 0.7346], ["S", "4b", 0.3474, 0.2754, 0.2073]], "relaxed_in": "r²SCAN", "starting_structure": "a calculated one from the Open Quantum Materials Database"}, "ground_state": {"method": "r²SCAN", "program": "our DFT code", "energy_above_hull_meV_per_atom": 41, "magnetic_order": "none"}, "notes_on_the_results": {"notes": ["Charges from +1 to −1 were calculated, in a supercell of 48 atoms whose images lie 10.4 Å apart. There, at one mean-value k-point, away from Γ, VASP relaxed ten defect structures with PBEsol, and then, with r²SCAN, the best at each charge that the defect held. A relaxation stops, often at its first step in the second functional, once it is predicted to gain under 4 meV more in the first or 8 meV in the second, and that gain is counted. One that runs out of steps may have up to 50 meV left. The size correction (after Kumagai and Oba) uses a static permittivity of 11.2 to 11.7 by axis, from our DFT code's perturbation theory with r²SCAN. That functional gives this crystal a direct gap of only 0.50 eV, so the permittivity is a rough one, from a coarse k-mesh that avoids the points of high symmetry.", "Aligned by the mean electrostatic potential, HSE06's valence-band top lies 0.57 eV below r²SCAN's, and its conduction-band bottom 0.12 eV above r²SCAN's, whose gap is 0.51 eV with the supercell's settings. These values leave out spin–orbit coupling, which hardly changes the ground state's gap. Unless it is said below, a deep level stays put while those edges move, so its depth changes by that edge's shift.", "The level (+1/0) is shallow: no deeper state of its electron was found by a search that began in PBEsol, and a hydrogen-like model with a calculated band mass of 0.14 free-electron masses binds it by roughly 0.015 eV.", "At a charge of +1, it has 3 S at 2.41 to 2.45 Å and 1 Te at 2.70 Å, where Cu had 3 S at 2.29 to 2.32 Å and 1 Te at 2.58 Å.", "These energies put the crystal 41 meV per atom above its competing phases of other formulas, so it is taken as level with them, which narrows the chemical potentials' range or fixes them.", "At a charge of −1 the extra electrons spread widely from each of the search's usual starting structures that settled in PBEsol, whose conduction band lies too low. So four distorted starting structures were relaxed again at a k-point where that band lies 0.26 eV higher. The lowest structure that kept those electrons localised gave no such state back at the usual k-point, with its atoms held. A DX centre isn't ruled out."], "on_the_method": {"known_error": "Twenty donors' levels were 0.15 eV from measured ones on average, but the seven deeper than 0.1 eV were 0.4 off and the worst 1.4; formation energies were 0.5 eV off for Schottky and Frenkel pairs, nearly all in halides, and a like calculation of neutral oxygen vacancies was 0.8 eV off."}}, "run_times": {"this_property": ["Our DFT code, r²SCAN single point (8 atoms, 60 k-points): 6 s on 4 vCPUs (AMD EPYC).", "Our DFT code, HSE06 single point with band energies (8 atoms, 80 k-points, bands at 1 k-point): 44 s on 16 vCPUs (AMD EPYC).", "Our DFT code, r²SCAN single point with band energies (8 atoms, 5×5×5 k-mesh, bands at 4 k-points): 11 s on 4 vCPUs (AMD EPYC).", "Our DFT code, r²SCAN DFPT permittivity and Born charges with their ground state (8 atoms, 48 k-points): 69 s on 16 vCPUs (AMD EPYC).", "Our DFT code, r²SCAN DFPT Γ-point phonons with their ground state (8 atoms, 48 k-points): 9.9 min on 16 vCPUs (AMD EPYC).", "pydefect, finite-size charge corrections, 10 runs: 1 to 3 s each on 4 vCPUs (AMD EPYC), summing to 19 s.", "Its runs, timed or not, include those on the perfect crystal, and any on an element, but not those behind its hull of competing phases."]}}